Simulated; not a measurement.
{"subject": "Segregation of W in place of Rh to the Σ5 (310)[001] symmetric tilt boundary of RhAl (CsCl type)", "series": ["Guests in place of Rh at the Σ5 (310)[001] symmetric tilt boundary of RhAl (CsCl type), in which the guest changes", "W in place of Rh at the grain boundaries of RhAl (CsCl type), in which the boundary changes"], "method": "Plane-wave PAW r²SCAN, at a cutoff of 450 eV, with no spin–orbit coupling, zero-point energy or entropy. The periodic cell has 156 sites and one guest for every 0.84 nm² of the boundary, 8.9 Å from its images. Its size is fixed, and its second boundary, whose atoms are held, is 12.7 Å away. The learned potential PET-MAD proposed forms at the boundary from 34 starts. r²SCAN relaxed 4 of those forms, mostly the likeliest to be lowest. The perfect crystal, in a cell of 128 sites, was searched likewise. Throughout, the perfect crystal included, the guest replaces one Rh atom. It may prefer another sort of site, which isn't compared here. A guest beside a vacancy wasn't tried, and a large one may lie lower there. Relaxations ran to 0.015 eV/Å, looser than the program's default, on 5 k-points with a Gaussian smearing of 0.25 eV. Each energy is a single point on 27 k-points, at a smearing of 0.15 eV, with a search for lower electronic states, extrapolated to no smearing. In those the program solves a few k-points and interpolates to the rest, which isn't its default, and the search's trials take a coarser mesh. The other cells' meshes are about as dense. The other methods are such single points on r²SCAN's lowest structures, scaled to their own volume of RhAl: PBEsol (360 eV, lengths × 0.9977) and RPBE (360 eV, lengths × 1.0142). Neighbours are an element's atoms up to 1.25 times as far as its nearest. A Bader charge is left out where the program warned that the basins are ill-defined. A segregation energy is a form's energy less that of the guest's lowest form in the perfect crystal, so a negative one means that the boundary binds it. Whether the guest would dissolve or precipitate isn't tested.", "known_errors": "In our tests on 6 cases in conducting compounds, twice the area moved the lowest segregation energy by 0.03 eV on average (3% of the mean size, and at most 0.05 eV), and the change in the work of separation by 0.02 eV on average (2% of the mean size, and at most 0.03 eV). Harder searches on other potentials found a form over 0.05 eV lower, in the bulk or at the boundary, in 1 of 20 random cases, and on the faces in 1 of 20. The wider cells were of NiAl, RuAl and TiN, the searches were in those, ZrN and TaN, and neither had a silicide or an antisite.", "lab_check": "Too few measurements could be compared to pass or fail our segregation energies in conducting compounds. Against the only one, a loosely measured free energy in NiAl, r²SCAN bound the guest too strongly, by 438% of the measured size.", "clean_boundary": {"method": "r²SCAN", "crystal": "CsCl type", "sigma": 5, "disorientation_deg": 36.87, "energy_J_m2": 1.503, "excess_volume_A": 0.47, "work_of_separation_J_m2": 3.5, "roomiest_hole_radius_A": 2.24, "roomiest_hole_radius_in_the_bulk_A": 1.67, "repeat_in_coincidence_cells": 1, "found_by": "A search of 1,000 trials on interatomic potentials, ranked by the learned PET-MAD, varied the grains' slide, the boundary's number of atoms and its repeat, at the crystal's composition. r²SCAN relaxed the lowest candidates, and this is the lowest of those that ended soundly, or the simplest that ties with it."}, "in_the_perfect_crystal": [{"form": "in place of Rh", "r²SCAN": {"site_without_the_guest": {"neighbours": "8 Al at a mean 2.58 Å and 6 Rh at a mean 2.98 Å", "Voronoi_volume_A3": 13.2}, "guest_to_neighbours_A": {"Al": [2.58, 2.58, 2.58, 2.58, 2.58, 2.58, 2.58, 2.58], "Rh": [3.03, 3.03, 3.03, 3.03, 3.03, 3.03]}, "guest_Voronoi_volume_A3": 13.4, "largest_move_of_the_host_A": 0.06, "guest_Bader_charge_e": -2.7, "guest_Hirshfeld_moment_muB": 0.0}, "PBEsol": {"guest_Hirshfeld_moment_muB": 0.0}, "RPBE": {"guest_Hirshfeld_moment_muB": 0.0}}], "at_the_boundary": [{"form": "in place of Rh, on the plane (the roomiest site)", "such_places_per_nm2": 3.56, "r²SCAN": {"site_without_the_guest": {"neighbours": "8 Al at a mean 2.66 Å and 6 Rh at a mean 3.14 Å", "Voronoi_volume_A3": 15.0}, "guest_off_that_site_A": 0.35, "guest_to_neighbours_A": {"Al": [2.68, 2.68, 2.68, 2.68, 2.81, 2.81, 2.81, 2.81], "Rh": [2.89, 2.9, 3.01, 3.01, 3.28, 3.28]}, "guest_Voronoi_volume_A3": 15.8, "largest_move_of_the_host_A": 0.14, "guest_Hirshfeld_moment_muB": 0.0, "segregation_energy_eV": -0.88}, "PBEsol": {"guest_Hirshfeld_moment_muB": 0.0}, "RPBE": {"guest_Hirshfeld_moment_muB": 0.0}}, {"form": "in place of Rh, 1.3 Å from the plane", "such_places_per_nm2": 7.13, "r²SCAN": {"site_without_the_guest": {"neighbours": "6 Al at a mean 2.56 Å and 5 Rh at a mean 2.87 Å", "Voronoi_volume_A3": 14.3}, "guest_to_neighbours_A": {"Rh": [2.36, 2.93, 2.94, 2.95], "Al": [2.63, 2.63, 2.71, 2.71, 2.72, 2.72]}, "guest_Voronoi_volume_A3": 15.4, "largest_move_of_the_host_A": 0.12, "guest_Bader_charge_e": -0.88, "guest_Hirshfeld_moment_muB": 0.0, "segregation_energy_eV": -0.23}}, {"form": "in place of Rh, 2.1 Å from the plane", "such_places_per_nm2": 7.13, "r²SCAN": {"site_without_the_guest": {"neighbours": "8 Al at a mean 2.61 Å and 5 Rh at a mean 2.98 Å", "Voronoi_volume_A3": 13.9}, "guest_to_neighbours_A": {"Al": [2.58, 2.58, 2.67, 2.67, 2.69, 2.69, 2.69, 2.69], "Rh": [2.84, 3.02, 3.02, 3.16, 3.18]}, "guest_Voronoi_volume_A3": 14.8, "largest_move_of_the_host_A": 0.12, "guest_Bader_charge_e": -2.14, "guest_Hirshfeld_moment_muB": 0.0, "segregation_energy_eV": 0.2}}, {"form": "in place of Rh, 3.1 Å from the plane (the tightest site)", "such_places_per_nm2": 7.13, "r²SCAN": {"site_without_the_guest": {"neighbours": "8 Al at a mean 2.58 Å and 6 Rh at a mean 3.01 Å", "Voronoi_volume_A3": 13.3}, "guest_to_neighbours_A": {"Al": [2.53, 2.53, 2.58, 2.58, 2.63, 2.63, 2.64, 2.64], "Rh": [2.91, 3.01, 3.01, 3.03, 3.12, 3.21]}, "guest_Voronoi_volume_A3": 13.6, "largest_move_of_the_host_A": 0.07, "guest_Hirshfeld_moment_muB": 0.0, "segregation_energy_eV": 0.31}}], "lowest_form": {"segregation_energy_eV": {"r²SCAN": -0.88, "PBEsol": -0.81, "RPBE": -0.71}, "agreement": "The methods agree on the sign. In r²SCAN, PBEsol and RPBE the boundary binds the guest. They span 0.17 eV, or 19% of the largest."}, "cohesion": {"method": "The cell is parted at a weak cut, though not the weakest, by 13 Å of vacuum, with a dipole correction, and relaxed. The change in the work of separation is the guest's energy on the faces less that in its lowest form at the boundary (Rice and Wang's measure), so a positive one strengthens it and a negative one embrittles it. This is ideal brittle parting, with no plasticity, and it matters only as far as the guest gathers there. r²SCAN relaxed 5 of the potential's forms on the faces.", "lab_check": "Too few measurements could be compared to pass or fail our changes to cohesion in conducting compounds. r²SCAN had the right sign for 0 of 2 guests that mechanical tests find to strengthen NiAl's boundaries, or for 2 of 2 with the guest left where the cut finds it. No other compound was checked.", "with_the_guest_in_its_lowest_form_on_or_just_under_either_face": {"form": "in place of Rh, 2.3 Å beneath the outermost plane of a face that ends in Al, though open to the vacuum", "r²SCAN": {"site_without_the_guest": {"neighbours": "6 Al at a mean 2.53 Å and 5 Rh at a mean 2.99 Å"}, "guest_off_that_site_A": 0.41, "guest_to_neighbours_A": {"Rh": [2.54, 2.96, 2.97], "Al": [2.62, 2.62, 2.67, 2.67, 2.8, 2.81]}, "largest_move_of_the_host_A": 0.15, "guest_Bader_charge_e": -0.95, "guest_Hirshfeld_moment_muB": 0.0, "change_in_work_function_eV": -0.05, "segregation_energy_eV": -0.03}, "PBEsol": {"guest_Hirshfeld_moment_muB": 0.0}, "RPBE": {"guest_Hirshfeld_moment_muB": 0.0}, "change_in_work_of_separation_eV_per_guest": {"r²SCAN": 0.85, "PBEsol": 0.79, "RPBE": 0.8}, "at_this_coverage": {"r²SCAN": {"J_m2": 0.16, "percent_of_the_clean_work": 4.6}}, "agreement": "The methods agree on the sign. In r²SCAN, PBEsol and RPBE it raises the work of this parting, which may not be the easiest. They span 0.06 eV, or 7% of the largest."}, "with_the_guest_left_where_that_cut_finds_it": {"form": "in place of Rh, 1.6 Å beneath the outermost plane of a face that ends in Rh, though open to the vacuum", "r²SCAN": {"site_without_the_guest": {"neighbours": "6 Al at a mean 2.50 Å and 4 Rh at a mean 2.96 Å"}, "guest_to_neighbours_A": {"Al": [2.59, 2.59, 2.59, 2.59, 2.68, 2.68], "Rh": [2.93, 2.93, 3.06, 3.1]}, "largest_move_of_the_host_A": 0.13, "guest_Bader_charge_e": -1.6, "guest_Hirshfeld_moment_muB": 1.11, "change_in_work_function_eV": 0.08, "segregation_energy_eV": 0.74}, "PBEsol": {"guest_Hirshfeld_moment_muB": 0.0}, "RPBE": {"guest_Hirshfeld_moment_muB": 0.71}, "change_in_work_of_separation_eV_per_guest": {"r²SCAN": 1.61, "PBEsol": 1.58, "RPBE": 1.47}, "at_this_coverage": {"r²SCAN": {"J_m2": 0.31, "percent_of_the_clean_work": 8.8}}, "agreement": "The methods agree on the sign. In r²SCAN, PBEsol and RPBE it raises the work of this parting, which isn't the easiest. They span 0.14 eV, or 9% of the largest."}}, "structure": {"about": "The lowest form at the boundary, relaxed in r²SCAN, in Å, from the guest outwards. The boundary is normal to z.", "cell": [[8.936, 0.0, 0.0], [0.0, 9.419, 0.0], [0.0, 0.0, 25.427]], "atoms": "W 0.00 0.00 0.00; Al 1.55 0.75 -2.06; Al -1.55 0.75 -2.06; Al -1.55 0.75 2.06; Al 1.55 0.75 2.06; Al -1.46 -2.03 1.29; Al 1.46 -2.03 -1.29; Al 1.46 -2.03 1.29; Al -1.46 -2.03 -1.29; Rh 0.00 2.58 1.30; Rh 0.00 2.58 -1.31; Rh 3.00 -0.33 0.00; Rh -3.00 -0.33 0.00; Rh 0.00 -1.11 -3.09; Rh 0.00 -1.11 3.09; Rh -2.98 2.67 1.29; Rh 2.98 2.67 1.29; Rh 2.97 2.67 -1.29; Rh -2.98 2.67 -1.29; Rh 0.00 1.66 -4.05; Rh 0.00 1.66 4.05; Rh 2.99 -1.12 -3.08; Rh -2.99 -1.12 3.08; Rh 2.99 -1.12 3.08; Rh -2.99 -1.12 -3.08; Rh 0.00 -3.97 -2.07; Rh 0.00 -3.97 2.07; Al 1.44 4.48 0.00; Al -1.44 4.48 0.00; Al -1.48 3.56 3.05; Al 1.48 3.56 3.05; Al 1.48 3.56 -3.05; Al -1.48 3.56 -3.05; Al 4.47 0.75 -1.94; Al -4.47 0.75 1.94; Al 4.47 -2.05 -1.30; Al -4.47 -2.05 1.30; Al -1.49 -0.21 4.96; Al 1.49 -0.21 -4.96; Al 1.49 -0.21 4.96; Al -1.49 -0.21 -4.96; Al -1.49 -3.06 3.97; Al 1.49 -3.06 3.97; Al 1.49 -3.06 -3.97; Al -1.49 -3.06 -3.97; Rh 2.98 1.65 -4.04; Rh -2.98 1.65 4.04; Rh -2.99 1.65 -4.04; Rh 2.99 1.65 4.04; Rh 2.97 -3.96 -2.06; Rh -2.97 -3.96 2.06; Rh 2.97 -3.96 2.06; Rh -2.97 -3.96 -2.06; Rh 0.00 -2.11 5.86; Rh 0.00 -2.11 -5.86; Al 4.47 4.50 0.00; Al -4.47 3.56 3.04; Al 4.47 3.56 -3.04; Al -1.49 2.59 5.89; Al 1.49 2.59 5.89; Al 1.49 2.59 -5.89; Al -1.49 2.59 -5.89; Al 4.47 -0.21 -4.96; Al -4.47 -0.21 4.96; Rh 0.00 4.48 4.96; Rh 0.00 4.48 -4.96; Al 4.47 -3.08 -3.96; Al -4.47 -3.08 3.96; Rh 0.00 0.70 6.87; Rh 0.00 0.70 -6.87; Rh -2.98 -2.12 5.87; Rh 2.98 -2.12 5.87; Rh 2.98 -2.12 -5.87; Rh -2.98 -2.12 -5.87; Rh 2.98 4.48 -4.96; Rh -2.98 4.48 4.95; Rh 2.98 4.48 4.95; Rh -2.98 4.48 -4.96; Rh 2.98 0.70 -6.86; Rh 2.98 0.70 6.86; Rh -2.98 0.70 6.86; Rh -2.98 0.70 -6.86; Al -4.47 2.59 5.89; Al 4.47 2.59 -5.89; Al -1.49 -1.22 7.77; Al 1.49 -1.21 7.77; Al 1.49 -1.21 -7.77; Al -1.49 -1.21 -7.77; Al 1.49 -4.00 6.84; Al -1.49 -4.00 6.84; Al 1.49 -4.00 -6.84; Al -1.49 -4.00 -6.84; Rh 0.00 3.52 7.76; Rh 0.00 3.52 -7.76; Al -1.49 1.64 8.75; Al 1.49 1.64 8.75; Al 1.49 1.64 -8.75; Al -1.49 1.64 -8.75; Rh -2.98 3.52 7.76; Rh 2.98 3.52 7.76; Rh 2.98 3.52 -7.77; Rh -2.98 3.52 -7.77; Al 4.47 -1.22 7.77; Al 4.47 -1.22 -7.77; Al 4.47 -4.00 6.84; Al 4.47 -4.00 -6.84; Rh 0.00 -3.06 8.69; Rh 0.00 -3.06 -8.69; Rh 0.00 -0.31 9.66; Rh 0.00 -0.31 -9.66; Rh 2.98 -3.07 8.70; Rh -2.98 -3.07 8.70; Rh 2.98 -3.07 -8.70; Rh -2.98 -3.07 -8.70; Al 4.47 1.64 8.75; Al 4.47 1.64 -8.75; Rh -2.98 -0.31 9.66; Rh 2.98 -0.31 9.66; Rh 2.98 -0.31 -9.66; Rh -2.98 -0.31 -9.66; Al -1.49 4.45 9.66; Al 1.49 4.45 9.66; Al 1.49 4.45 -9.66; Al -1.49 4.45 -9.66; Rh 0.00 2.55 10.64; Rh 0.00 2.55 -10.64; Al 1.49 -2.18 10.78; Al -1.49 -2.18 10.78; Al 1.49 -2.18 -10.78; Al -1.49 -2.18 -10.78; Rh 2.98 2.55 10.64; Rh -2.98 2.55 10.64; Rh 2.98 2.55 -10.64; Rh -2.98 2.55 -10.64; Al 1.49 0.65 11.41; Al -1.49 0.65 11.41; Al 1.49 0.65 -11.41; Al -1.49 0.65 -11.41; Al 4.47 4.45 9.66; Al 4.47 4.45 -9.66; Al 4.47 -2.18 10.78; Al 4.47 -2.18 -10.78; Rh 0.00 -4.09 11.42; Rh 0.00 -4.09 -11.42; Al 4.47 0.65 11.41; Al 4.47 0.65 -11.41; Rh 2.98 -4.09 11.42; Rh -2.98 -4.09 11.42; Rh 2.98 -4.09 -11.42; Rh -2.98 -4.09 -11.42; Rh 0.00 -1.06 12.71; Rh 2.98 -1.06 12.71; Rh -2.98 -1.06 12.71; Al 1.49 3.50 12.71; Al -1.49 3.50 12.71; Al 4.47 3.50 12.71"}, "run_times": ["relaxations with the learned potential PET-MAD, which propose the guest's sites, 3 runs (128 to 156 atoms): 53 to 166 s each on 16 vCPUs (AMD EPYC).", "r²SCAN relaxation, 8 runs (128 to 156 atoms): 104 to 554 s each on 8 vCPUs (AMD EPYC, Intel Xeon).", "r²SCAN single point, with a search for lower electronic states, in the DFT code, 5 runs (128 to 156 atoms): 32 to 96 s each on one H100.", "r²SCAN single point, with a search for lower electronic states, in the DFT code, 6 runs (128 to 156 atoms): 352 to 1,834 s each on 16 vCPUs (AMD EPYC, Intel Xeon).", "PBEsol stresses of the perfect crystal, for its lattice, in the DFT code (2 atoms): 10 s on 16 vCPUs (AMD EPYC).", "PBEsol single point, with a search for lower electronic states, in the DFT code, 2 runs (128 to 156 atoms): 77 to 308 s each on 16 vCPUs (Intel Xeon).", "PBEsol single point, with a search for lower electronic states, in the DFT code, 3 runs (128 to 156 atoms): 21 to 47 s each on one H100.", "RPBE stresses of the perfect crystal, for its lattice, in the DFT code (2 atoms): 8 s on 16 vCPUs (AMD EPYC).", "RPBE single point, with a search for lower electronic states, in the DFT code, 2 runs (128 to 156 atoms): 123 to 290 s each on 16 vCPUs (AMD EPYC, Intel Xeon).", "RPBE single point, with a search for lower electronic states, in the DFT code, 3 runs (128 to 156 atoms): 17 to 36 s each on one H200.", "PBEsol single point, with a search for lower electronic states, in the DFT code, 2 runs (156 atoms): 23 to 37 s each on one H200.", "r²SCAN relaxation (156 atoms): 18 s on one H200.", "r²SCAN relaxation, 4 runs (156 atoms): 230 to 1,211 s each on 16 vCPUs (AMD EPYC, Intel Xeon).", "r²SCAN relaxation, 3 runs (156 atoms): 14 to 23 s each on one H100.", "r²SCAN single point, with a search for lower electronic states, in the DFT code (156 atoms): 58 s on one H200.", "RPBE single point, with a search for lower electronic states, in the DFT code, 2 runs (156 atoms): 41 to 42 s each on one H100."]}